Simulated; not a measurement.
{"formula": "CoPd3", "space_group": "P4/mmm", "property": "relaxed structure and formation energy", "method": {"name": "r²SCAN", "program": "dft", "known_error": "On magnetic metals in our tests, it missed measured formation enthalpies by 0.08 eV per atom and volumes by 2% on average. Its competing phases and elements may have used one too. Put on one zero, their energies agreed within 0.13 meV per atom in nine of ten, but about one magnetic run in fifty ended in another state."}, "notes": ["A learned potential took the relaxation's first steps, and DFT finished it. No distortion of lower symmetry was looked for, except any that an order of spins or orbitals brings, so the crystal may be unstable against one.", "The hull is built from a list of measured and predicted phases of these elements, in the same method. Most of those were relaxed by a learned potential and then loosely by DFT, which in a few left the potential's cell as it was.", "In our tests the cohesive energies of 22 transition metals missed by 0.4 eV per atom on average, and a compound carries its elements' errors in proportion.", "The states at the Fermi level are averaged over about 0.1 eV.", "A label such as Pd1 counts that element's sites, in the structure's order.", "The formation energy is relative to ferromagnetic fcc Co (lower in r²SCAN than its usual form) and fcc Pd (ferromagnetic in r²SCAN, unlike the real metal; the moments lower it by about 10 meV per atom).", "r²SCAN puts the magnetic metals Cr, Fe and Co too low in energy beside many of their compounds, so one that has been made can seem unstable, most of all where that element is among its competing phases. In our tests, the formation energies of CoSb, Co₂P, Zr₂Co, HfCo₂, FeGe, FeSi and Cr₃Si lay about 0.1 to 0.2 eV per atom above measured ones, but those of Pt's alloys with Cr or Fe (CrPt₃, FePt, FePt₃ and Fe₃Pt) lay about as far below.", "r²SCAN can give a metal moments that are too large, or that the real one lacks, and can choose the wrong order."], "caution": "Some of these results are doubtful; see the notes after them.", "structure": {"cell": {"a": 2.708, "c": 7.674}, "sites": [["Co", "1a", 0, 0, 0], ["Pd", "1b", 0, 0, 0.5], ["Pd", "2h", 0.5, 0.5, 0.2317]], "relaxed_in": "r²SCAN", "before_relaxation": {"source": "a calculated one from the Alexandria database", "space_group": "P4/mmm", "cell": {"a": 2.742, "c": 7.646}, "sites": [["Co", "1a", 0, 0, 0], ["Pd", "1b", 0, 0, 0.5], ["Pd", "2h", 0.5, 0.5, 0.2301]]}}, "values": {"formation_energy_eV_per_atom": -0.019, "energy_above_hull_meV_per_atom": 4, "cohesive_energy_eV_per_atom": 4.28, "band_gap_eV": 0.0, "states_at_fermi_level_per_eV_per_atom": 0.93, "unenhanced_sommerfeld_coefficient_mJ_per_K2_per_mol_of_atoms": 2.18, "density_g_per_cm3": 11.16, "volume_Å3_per_atom": 14.07, "magnetic_order": "ferromagnetic", "kind_of_order_is_decided_in_this_method": false, "net_moment_μB_per_formula_unit": 3.0, "dimensions_of_bonding": 3, "is_polar": false, "nearest_neighbours_Å": {"Co–Pd": 2.61, "Pd–Pd": 2.71}, "neighbours": {"Co": "8 Pd at 2.61 Å and 4 Co at 2.71 Å [cuboctahedron]", "Pd1": "12 Pd (4 at 2.71 and 8 at 2.81 Å) [cuboctahedron]", "Pd2": "4 Co at 2.61 Å and 8 Pd (4 at 2.71 and 4 at 2.81 Å) [cuboctahedron]"}, "lowest_mixture_of_other_formulas": [{"formula": "CoPd2", "space_group": "I4/mmm", "share_of_atoms": 0.625, "formation_energy_eV_per_atom": -0.025, "structure_is_from": "Alexandria"}, {"formula": "CoPd8", "space_group": "I4/mmm", "share_of_atoms": 0.375, "formation_energy_eV_per_atom": -0.021, "structure_is_from": "OQMD"}], "energy_above_that_mixture_meV_per_atom": 4}, "measured": ["Measured on CoPd3 (alloy, Fm-3m): saturation moment per atom 0.85 μB (magnetic induction).", "Measured on Pd3Co (phase not stated): saturation moment per atom 0.85 μB (extrapolated to 0 K and infinite field, magnetic induction)."], "notes_on_the_results": {"notes": ["Another state ties with parallel spins, which are shown by convention.", "Another structure of this formula, one from the Materials Project in space group Pm-3m, lies 25 meV per atom above the crystal.", "The relaxed crystal is itself among the listed phases, one from Alexandria.", "The magnetic order is undecided, since the lowest states are too close to rank with confidence."]}, "run_times": {"relaxation_and_ground_state": ["The learned potential PET-OMat, first guess at the structure, which DFT may not use (4 atoms): 9 s on 4 vCPUs (AMD EPYC).", "r²SCAN single point, 14 runs: from 6 s (4 atoms, 144 k-points, spin-polarised) to 42 s (16 atoms, 200 k-points, spin-polarised, light settings) on 4 vCPUs (AMD EPYC), summing to 4.1 min.", "r²SCAN single point, 5 runs (spin-polarised): from 17 s (16 atoms, 192 k-points, light settings) to 25 s (16 atoms, 256 k-points, light settings) on 16 vCPUs (AMD EPYC), summing to 98 s.", "r²SCAN relaxation (4 atoms, 726 k-points, spin-polarised, 7 steps): 9 s on 4 vCPUs (AMD EPYC).", "r²SCAN relaxation, 4 runs (spin-polarised): from 15 s (8 atoms, 400 k-points, 7 steps) to 26 s (8 atoms, 1,734 k-points, 4 steps) on 16 vCPUs (AMD EPYC), summing to 72 s.", "r²SCAN single point (4 atoms, 768 k-points, spin-polarised, light settings): 23 s on 4 vCPUs (AMD EPYC).", "r²SCAN single point with band energies (4 atoms, 3,468 k-points, bands at 333 k-points, spin-polarised): 12 s on 16 vCPUs (AMD EPYC).", "Together these used 68 vCPU-minutes."]}}